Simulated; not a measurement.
{"formula": "CsCdCl3", "space_group": "P6_3/mmc", "property": "electric field gradients and quadrupole couplings", "method": {"name": "r²SCAN+rVV10", "program": "dft", "known_error": "In our tests on 74 crystals, 83 quadrupole couplings of various elements lay typically 10% from the measured ones, and within 25% four times in five, though small ones can be far off."}, "notes": ["The gradients are for atoms at rest. Vzz is the tensor's principal value of largest size. A coupling is the size of eQVzz/h, for the isotope's tabulated quadrupole moment Q (Stone, IAEA, INDC(NDS)-0833, 2021). A site's number counts its element's sites in the structure's order.", "The remaining notes are on the crystal's structure and ground state.", "The gap of a halide in r²SCAN+rVV10 is typically 25 to 35% too narrow, by our tests."], "structure": {"cell": {"a": 7.378, "c": 18.387}, "sites": [["Cs", "2b", 0, 0, 0.25], ["Cs", "4f", "1/3", "2/3", 0.0858], ["Cd", "2a", 0, 0, 0], ["Cd", "4f", "1/3", "2/3", 0.6613], ["Cl", "6h", 0.5039, 0.0078, 0.25], ["Cl", "12k", 0.1659, 0.3318, 0.582]], "relaxed_in": "r²SCAN+rVV10", "starting_structure": "a measured one from the Crystallography Open Database"}, "values": {"sites": {"Cs1": {"Vzz_1e21_V_per_m2": 1.14, "asymmetry": 0.0, "isotope": "133Cs", "quadrupole_coupling_size_MHz": 0.094, "highest_NQR_line_MHz": 0.02}, "Cs2": {"Vzz_1e21_V_per_m2": 0.91, "asymmetry": 0.0, "isotope": "133Cs", "quadrupole_coupling_size_MHz": 0.076, "highest_NQR_line_MHz": 0.016}, "Cd1": {"Vzz_1e21_V_per_m2": -0.102, "asymmetry": 0.0}, "Cd2": {"Vzz_1e21_V_per_m2": -0.23, "asymmetry": 0.0}, "Cl1": {"Vzz_1e21_V_per_m2": -6.81, "asymmetry": 0.25, "Vzz_axis": "at right angles to c", "isotope": "35Cl", "quadrupole_coupling_size_MHz": 13.5, "highest_NQR_line_MHz": 6.8}, "Cl2": {"Vzz_1e21_V_per_m2": 12.3, "asymmetry": 0.01, "Vzz_axis": "towards a neighbouring Cd", "isotope": "35Cl", "quadrupole_coupling_size_MHz": 24.3, "highest_NQR_line_MHz": 12.2}}}, "ground_state": {"method": "r²SCAN+rVV10", "program": "dft", "energy_above_hull_meV_per_atom": 0, "magnetic_order": "none"}, "notes_on_the_results": {"notes": ["By Löwdin's projections, Cl1's p orbital along the axis of Vzz holds 1.90 electrons, and the two across it 1.84 each on average; Cl2's p orbital along the axis of Vzz holds 1.80 electrons, and the two across it 1.90 each on average. These counts move charge from anions to cations, so they compare only between sites with like neighbours, and to about 0.03 electron. In our tests an imbalance of under 0.2 electron followed the gradient poorly."]}, "run_times": {"this_property": ["r²SCAN+rVV10 single point with electric field gradients (30 atoms, 50 k-points): 13 s on 16 vCPUs (Intel Xeon).", "r²SCAN+rVV10 single point (30 atoms, 50 k-points): 19 s on 16 vCPUs (Intel Xeon).", "Together these used 8.5 vCPU-minutes."]}}